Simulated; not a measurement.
{"formula": "CoRuRh2", "space_group": "Pmmm", "property": "Mössbauer parameters", "of": {"nucleus": "99Ru"}, "method": {"name": "r²SCAN", "program": "dft", "known_error": "In our tests its isomer shifts missed 11 measured ones by 0.06 mm/s on average, of a range of 1.9."}, "notes": ["The parameters are for atoms at rest. Velocities are for the γ ray of 89.4 keV. The coupling is eQVzz, for the excited level's tabulated quadrupole moment Q of +231 mb (Stone, IAEA, INDC(NDS)-0833, 2021).", "The hyperfine field rests on the calculated magnetic order, leaves out its orbital and dipolar parts, which can be as large, and isn't given as a value. In our tests on two oxides, with parallel spins, it was 0.9 and 2.9 times the measured one.", "The isomer shift is against Ru metal, from the density at the nucleus by a straight line that is fitted to the measured shifts of 11 sites. Four of those are complex ions, which we calculated in salts of our own choice. We haven't compared this nucleus's calculated couplings with measured ones.", "The gradients are those of the magnetic state, whose order, uneven filling of the orbitals or slight distortion can give a site a gradient or an asymmetry that the structure's symmetry forbids.", "The remaining notes are on the crystal's structure and ground state.", "r²SCAN puts the magnetic metals Cr, Fe and Co too low in energy beside many of their compounds, so one that has been made can seem unstable, most of all where that element is among its competing phases.", "r²SCAN can give a metal moments that are too large, or that the real one lacks, and can choose the wrong order."], "structure": {"cell": {"a": 2.66, "b": 3.741, "c": 5.254}, "sites": [["Co", "1a", 0, 0, 0], ["Ru", "1c", 0, 0, 0.5], ["Rh", "2t", 0.5, 0.5, 0.2458]], "relaxed_in": "r²SCAN", "starting_structure": "a calculated one from the Alexandria database"}, "values": {"sites": {"Ru": {"isomer_shift_mm_per_s": -0.03, "quadrupole_coupling_mm_per_s": 0.1, "Vzz_1e21_V_per_m2": 1.29, "asymmetry": 0.32, "Vzz_axis": "along a (towards a neighbouring Ru)", "contact_hyperfine_field_T": null}}}, "ground_state": {"method": "r²SCAN", "program": "dft", "energy_above_hull_meV_per_atom": 92, "magnetic_order": "antiferromagnetic"}, "notes_on_the_results": {"notes": ["At Ru the calculation gives a contact hyperfine field of zero.", "By Löwdin's projections, Ru's d orbitals hold 7.22 electrons, and dxy + dx²−y² − (dxz + dyz)/2 − dz² is +0.06, with z along the axis of Vzz. These counts move charge from anions to cations, so they compare only between sites with like neighbours, and to about 0.03 electron. A positive imbalance makes Vzz more positive, but uneven p orbitals, which aren't counted, often outweigh it."]}, "run_times": {"this_property": ["r²SCAN single point with electric field gradients, 2 runs (8 atoms, spin-polarised): 70 s (1,800 k-points) and 74 s (3,876 k-points) on 16 vCPUs.", "r²SCAN single point (8 atoms, 2,090 k-points, spin-polarised): 63 s on 16 vCPUs (Intel Xeon).", "Together these used 55 vCPU-minutes."]}}